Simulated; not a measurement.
{"title": "HF breaking the Ge–Ge chain bond of (*Ge)(*GeH)₂GeF, with NH₃ as the proton's relay, on Ge(110), with one H on each top Ge atom", "sort": "cleavage of a chain bond", "process": "chemical etching, by neutral molecules or atoms in a vacuum, with no ions, light or solvent", "equation": "(*Ge)(*GeH)₂GeF + HF(g) + NH₃(g) → (*Ge)(*GeH)GeF₂ + *GeH₂ + NH₃(g)", "notation": "A star marks an atom that is bound to the rest of the solid, a dot a dangling bond, and (g) one molecule or atom in the gas.", "surface": "Ge(110), with one H on each top Ge atom. On the reacting Ge atom, F took the place of H.", "molecules": ["HF, hydrogen fluoride", "NH₃, ammonia"], "series": [{"series": "A molecule breaks one of a surface atom's bonds (the etchant: HF; the surface: Ge(110), with one H on each top Ge atom; the site: 1; the bond: to *GeH (a chain bond); the atom's end groups: F; the atom's bonds to the solid: 3)", "what_changes": "the proton's relay", "here": "NH₃"}, {"series": "A molecule breaks one of a surface atom's bonds (the etchant: HF; the proton's relay: NH₃; the surface: Ge(110), with one H on each top Ge atom; the site: 1; the atom's end groups: F; the atom's bonds to the solid: 3; the kind of bond: one to the solid)", "what_changes": "the bond", "here": "to *GeH (a chain bond)"}, {"series": "A molecule breaks one of a surface atom's bonds (the etchant: HF; the proton's relay: NH₃; the atom's end groups: F; the atom's bonds to the solid: 3; the kind of bond: one to the solid)", "what_changes": "the surface and its site, and where an atom has unlike bonds the one that breaks", "here": "Ge(110), with one H on each top Ge atom; site 1; (*Ge)(*GeH)₂GeF; bond to *GeH (a chain bond)"}, {"series": "A molecule breaks one of a surface atom's bonds (the etchant: HF; the proton's relay: NH₃; the surface: Ge(110), with one H on each top Ge atom; the site: 1; the atom's end groups at first: F; the kind of bond: one to the solid; the earlier steps' gas: HF)", "what_changes": "the number of earlier steps on that atom, and where an atom has unlike bonds the one that breaks", "here": "0, (*Ge)(*GeH)₂GeF, bond to *GeH (a chain bond)"}], "method": {"slab": "The slab was cut from the bulk crystal, with 5 atomic layers and an H-capped back. The lowest layer and its H are held. For this record DFT relaxed all but the 24 held atoms of the slab's 84 (Ge₆₀H₂₃F), in a periodic cell of 12.00 by 11.31 Å at 90° (1.36 nm²) that is 27.5 Å high. The cell's sides and the held atoms' places were set beforehand, with our DFT code, another plane-wave PAW code.", "dft": "Plane-wave PAW DFT in VASP 6.6.1, with a cutoff of 500 eV, a 2×2 mesh of k-points shifted from Γ by 0.5 and 0.5 of a step, Gaussian smearing of 0.01 eV and a dipole correction. Each gas is one molecule in a box, at the same cutoff. The PAW datasets are VASP's F_GW_new, Ge_GW, Ge_d, H_GW and N_GW_new, whose projectors are applied in real space on slabs. Of an element's two, the one with the d shell as valence is for its atoms in the bonds that the search named, those that leave, those bound to N, O or F before the step, and a gas's. Structures were converged on r²SCAN+rVV10's own forces, to 0.045 eV/Å unless a doubt says otherwise, by our optimiser, in which a learned potential only chooses the next point. Each energy is then a single point from a fresh start, with its total moment held at a whole number. Where a closed shell on a slab had orbitals that polarise easily, or a narrow gap, a start with opposed moments was tried too, and a triplet if that won, if the gap was narrow or, in r²SCAN+rVV10, if one atom had filled and empty levels close together. A molecule with a small gap was tried at other total moments. Other methods began from r²SCAN+rVV10's moments, and on a slab kept an open shell's total. The lowest state is given, and that search can miss a lower one. The values in HSE06-D3(BJ), rev-vdW-DF2 and RPBE are such single points on r²SCAN+rVV10's structures, and not those methods' own minima or saddles. RPBE has no dispersion term, so can put a state that dispersion binds, as it does a large adsorbed molecule, far too high. Short launches in RPBE start each run, seed its spins, and print the charges of r²SCAN+rVV10's orbitals, which they then hold still. Their energies and forces, of which VASP can warn, aren't used. HSE06's exact exchange is on VASP's coarser grid (PRECFOCK = Fast), which by an estimate puts about 1% of such cases off by 0.02 to 0.05 eV, or over 10% of a small value.", "search": "Paths were searched with the potential PET-MAD (PET-MAD-S 1.6, learned from r²SCAN without spin), with D3(BJ) added. From 2 choices of reacting atoms it relaxed 170 poses with the bonds half made, tried to climb from 20 of them to saddles, and drove the bonds from 16 other starts, and found 6 paths, repeats included. 2 of the lowest paths were then tried in DFT. The record gives one that runs downhill from the gas if there is one, and otherwise the lowest, preferring those without side reactions. Each saddle has a negative curvature in DFT, and was followed down on both sides. A lower path, or another reaction altogether, may exist. Any barrier between the gas and the path's start wasn't searched for in DFT. Beside those counts, a second search from 29 new starts, with another learned potential, offered DFT no further path. The lowest product was also sought by a second search, from new starts.", "clusters": "A value “on a cluster” is the slab's in HSE06-D3(BJ), plus the named method's less HSE06-D3(BJ)'s on H17F2Ge6N, which is cut from each structure around the reacting atoms, with H on its 10 cut bonds. A gas is its own cluster. Those runs are PySCF's, all-electron and scalar-relativistic (X2C), with density fitting and no counterpoise correction. The functionals are in x2c-TZVPPall with added diffuse functions, and the VV10 and rVV10 terms are evaluated on densities that were converged without them. Whatever the cluster leaves out, such as most of a molecule's binding by dispersion, stays the hybrid's. As a test of the cut, the change from r²SCAN+rVV10 to HSE06-D3(BJ) in the barrier differs by 0.02 eV between cluster and slab, or 1% of that value. In six steps of deposition, ωB97M-V's values on a cluster lay a mean 0.07 eV (6%) from its values on the whole slab in our DFT code, mostly binding more, and 0.19 eV (25%) for one adsorption.", "zero_point_terms": "They are harmonic, from the vibrations of 16 atoms at and around the reacting bonds, with all the others held. DFT's are from central differences of 0.03 Å, which soften the turning of an X–H, so that a free H₂'s or HF's reads up to about 200i cm⁻¹. "}, "known_errors": ["Where 17 saddles from the same search were set against experiments, mostly for small molecules on silicon and metals, r²SCAN+rVV10's energy from the gas was off by 0.38 eV on average (70% of their mean size), and too low in 16. Against seven measured activation energies of eliminations from silanes, halodisilanes and germanes in the gas, r²SCAN+rVV10 with zero-point terms was off by 0.18 eV on average (8%), and missed our mark on the changes between like reactions (0.28 eV off, or about 100% of their mean size). On those molecules ωB97M-V (7%) and CCSD(T) (5%) met our marks. The highest step of one atom's removal didn't predict the measured activation energies of eight whole etches of Si and SiO₂, and missed our mark. Three of those, all by halogens or their atoms, had a stage for which no path to a stable product was found, and the other five were off by 0.8 eV on average (about 80%). These checks, and any counts of repeated searches, are from calculations in our DFT code, another code. The quickest 26 of 28 steps that were searched afresh in both codes had the same sort of outcome, though in one a search found only a part of the path. Their r²SCAN+rVV10 barriers and other energies differed by a mean 0.018 eV (under 2%), and by at most 0.05 eV but for two reaction energies (0.13 and 0.28 eV), whose searches probably found different products. The other 2 weren't compared.", "In a random 44 steps with a whole barrier, a harder search from another seed moved that by a mean 0.04 eV (3%), and lowered no highest saddle by over 0.05 eV, but in two it found only a barrier 0.3 or 0.5 eV (5 or 48%) higher. Of eight with a partial or stray path, it lowered one by 1.05 eV (75% of those barriers' mean). Of 11 with no barrier, it gave a saddle in one. ", "Energies are electronic ones, extrapolated to no smearing, with no zero-point, thermal or entropy terms and no spin–orbit coupling. They hold for this slab and coverage, and the slab's size wasn't varied for this case."], "reacting_bonds": {"mechanism_searched": "The reacting Ge atom gains F, and the Ge atom from which it parts gains H. The proton goes by way of NH₃, which takes it and gives up one of its own.", "site_and_mechanism": "by a relay", "bonds_to_form": ["Ge49–F85", "N87–H86", "Ge57–H88"], "bonds_to_break": ["F85–H86", "N87–H88", "Ge49–Ge57"]}, "outcome": "One saddle was found on the path.", "values": [{"quantity": "barrier", "definition": "The energy of the saddle less that of the path's start.", "eV": {"r²SCAN+rVV10": 2.14, "HSE06-D3(BJ)": 2.4, "rev-vdW-DF2": 2.07, "RPBE": 2.47, "ωB97M-V on a cluster": 2.46}, "agreement": "The slab's 3 methods with dispersion span 0.33 eV, or 15% of r²SCAN+rVV10's value.", "zero_point_term_to_add_eV": {"r²SCAN+rVV10": -0.12}}, {"quantity": "saddle's energy from the gas", "definition": "The energy of the saddle less that of the reactants apart. It's negative where the saddle lies below the gas's level.", "eV": {"r²SCAN+rVV10": 1.11, "HSE06-D3(BJ)": 1.46, "rev-vdW-DF2": 1.11, "RPBE": 1.98, "ωB97M-V on a cluster": 1.56}, "agreement": "The slab's 3 methods with dispersion agree on the sign, and span 0.35 eV, or 32% of r²SCAN+rVV10's value. RPBE, without dispersion, has the same sign as r²SCAN+rVV10.", "zero_point_term_to_add_eV": {"r²SCAN+rVV10": 0.03}}, {"quantity": "reverse barrier", "definition": "The energy of the saddle less that of the path's end.", "eV": {"r²SCAN+rVV10": 0.98, "HSE06-D3(BJ)": 1.12, "rev-vdW-DF2": 0.81, "RPBE": 0.94, "ωB97M-V on a cluster": 1.32}, "agreement": "The slab's 3 methods with dispersion span 0.31 eV, or 32% of r²SCAN+rVV10's value.", "zero_point_term_to_add_eV": {"r²SCAN+rVV10": -0.02}}, {"quantity": "adsorption energy", "definition": "The energy of the path's start less that of the reactants apart. It's negative where the gas binds, before it reacts. Only places near the reacting sites were searched.", "eV": {"r²SCAN+rVV10": -1.02, "HSE06-D3(BJ)": -0.93, "rev-vdW-DF2": -0.96, "RPBE": -0.5, "ωB97M-V on a cluster": -0.9}, "agreement": "The slab's 3 methods with dispersion agree on the sign, and span 0.09 eV, or 9% of r²SCAN+rVV10's value. RPBE, without dispersion, has the same sign as r²SCAN+rVV10.", "zero_point_term_to_add_eV": {"r²SCAN+rVV10": 0.15}}, {"quantity": "reaction energy", "definition": "The energy of the products apart less that of the reactants apart. It's negative where the step releases energy. The surface after was relaxed from this path's end, and may not be in its lowest form.", "eV": {"r²SCAN+rVV10": 0.39, "HSE06-D3(BJ)": 0.59, "rev-vdW-DF2": 0.53, "RPBE": 1.02, "ωB97M-V on a cluster": 0.48}, "agreement": "The slab's 3 methods with dispersion agree on the sign, and span 0.20 eV, or 51% of r²SCAN+rVV10's value. RPBE, without dispersion, has the same sign as r²SCAN+rVV10.", "zero_point_term_to_add_eV": {"r²SCAN+rVV10": 0.01}}, {"quantity": "reaction energy before anything leaves", "definition": "The energy of the path's end less that of the reactants apart.", "eV": {"r²SCAN+rVV10": 0.14, "HSE06-D3(BJ)": 0.35, "rev-vdW-DF2": 0.3, "RPBE": 1.04, "ωB97M-V on a cluster": 0.24}, "agreement": "The slab's 3 methods with dispersion agree on the sign, and span 0.21 eV, or 150% of r²SCAN+rVV10's value. RPBE, without dispersion, has the same sign as r²SCAN+rVV10.", "zero_point_term_to_add_eV": {"r²SCAN+rVV10": 0.05}}, {"quantity": "desorption energy of what leaves", "definition": "The energy of the products apart less that of the path's end. It includes the surface's relaxation afterwards, and no barrier to it was searched for.", "eV": {"r²SCAN+rVV10": 0.25, "HSE06-D3(BJ)": 0.24, "rev-vdW-DF2": 0.23, "RPBE": -0.02, "ωB97M-V on a cluster": 0.23}, "agreement": "The slab's 3 methods with dispersion agree on the sign, and span 0.02 eV, or 8% of r²SCAN+rVV10's value.", "zero_point_term_to_add_eV": {"r²SCAN+rVV10": -0.04}}], "rate_constants": {"about": "log₁₀ of rates in s⁻¹ over one saddle at one site, by harmonic transition-state theory. Each takes its method's energies, and r²SCAN+rVV10's quantum vibrations of the atoms that the zero-point terms cover, with those under 50 cm⁻¹ raised to that. The spread is that of the methods with dispersion. It isn't the whole error, since tunnelling, other paths, anharmonic motion and the other atoms' entropy are left out. None is given where a barrier is too low for the theory, or from a molecule that the method binds by under 3kT. They haven't been checked against measurements, and aren't rates of growth or etching.", "tables": [{"of": "From the path's start over the saddle. The molecule can desorb instead, so this doesn't rank gases by how readily they react.", "rates": [{"celsius": 25, "log10_per_second": {"r²SCAN+rVV10": -22.0, "HSE06-D3(BJ)": -26.4, "rev-vdW-DF2": -20.9, "RPBE": -27.7, "ωB97M-V on a cluster": -27.5}, "spread_in_decades": 6.6}, {"celsius": 250, "log10_per_second": {"r²SCAN+rVV10": -7.3, "HSE06-D3(BJ)": -9.9, "rev-vdW-DF2": -6.7, "RPBE": -10.6, "ωB97M-V on a cluster": -10.5}, "spread_in_decades": 3.8}, {"celsius": 600, "log10_per_second": {"r²SCAN+rVV10": 0.5, "HSE06-D3(BJ)": -1.0, "rev-vdW-DF2": 0.9, "RPBE": -1.4, "ωB97M-V on a cluster": -1.4}, "spread_in_decades": 2.3}]}, {"of": "Backwards from the path's end over the saddle. The molecule can desorb instead, so this doesn't rank gases by how readily they react.", "rates": [{"celsius": 25, "log10_per_second": {"r²SCAN+rVV10": -4.5, "HSE06-D3(BJ)": -6.8, "rev-vdW-DF2": -1.7, "RPBE": null, "ωB97M-V on a cluster": -10.3}, "spread_in_decades": 8.6}, {"celsius": 250, "log10_per_second": {"r²SCAN+rVV10": 2.3, "HSE06-D3(BJ)": 1.0, "rev-vdW-DF2": 3.9, "RPBE": null, "ωB97M-V on a cluster": -1.0}, "spread_in_decades": 4.9}]}]}, "notes": ["A separate search over sites and conformers found no product of this equation alone that lies more than 0.05 eV below this path's."], "states": {"about": "All of these are r²SCAN+rVV10's, unless a key names another method. An atom's number is its place in the cell, and a bonded neighbour is any atom within about 1.3 times the sum of the covalent radii, which at a saddle can be a mere contact. Energies count from the surface before the step, with any arriving gas far away. An imaginary wavenumber is from DFT's curvature along a direction that the optimiser's model gave, so its size is roughly a lower limit. Stiff vibrations are the harmonic ones above 1300 cm⁻¹, of the atoms around the reacting bonds alone. A slab's gap and edges are those of the whole thin slab at its k-points, surface states and underside included, so they aren't the material's own. Those points omit Γ, so they can overstate even the slab's gap, and serve only to compare states. Where a molecule has no bound empty level, its LUMO is a state of its box. The dipole is the whole cell's, and is positive where its positive end is on top. Bader's charges are left out where their basins were doubtful, and on a slab with covalent bonds between like atoms, where their signs can mislead. Hirshfeld's are on another scale, and are usually several times smaller. ", "in_order": [{"state": "the surface before the step", "is": "a minimum", "lengths_Å": {"Ge49–Ge57": 2.44}, "stiff_vibrations_per_cm": [2048, 2050, 2075], "bonded_neighbours_Å": {"Ge49": "F84 1.78, Ge57 2.44, Ge55 2.44, Ge45 2.44", "Ge57": "H80 1.54, Ge51 2.43, Ge49 2.44, Ge40 2.44"}, "hirshfeld_charges_e": {"Ge49": 0.18, "Ge57": 0.06}, "gap_eV": {"r²SCAN+rVV10": 2.13, "HSE06-D3(BJ)": 2.48}, "band_edges_from_the_vacuum_eV": {"r²SCAN+rVV10": {"highest_filled": -5.18, "lowest_empty": -3.05}, "HSE06-D3(BJ)": {"highest_filled": -5.36, "lowest_empty": -2.88}}, "dipole_e_Å": -0.17}, {"state": "the first arriving gas", "is": "a molecule of HF", "lengths_Å": {"F85–H86": 0.92}, "stiff_vibrations_per_cm": [4055], "bonded_neighbours_Å": {"F85": "H86 0.92", "H86": "F85 0.92"}, "hirshfeld_charges_e": {"F85": -0.22, "H86": 0.22}, "homo_lumo_gap_eV": {"r²SCAN+rVV10": 9.72, "HSE06-D3(BJ)": 10.73}}, {"state": "the second arriving gas", "is": "a molecule of NH₃", "lengths_Å": {"N87–H88": 1.01}, "stiff_vibrations_per_cm": [1663, 1665, 3449, 3570, 3574], "bonded_neighbours_Å": {"N87": "H89 1.01, H88 1.01, H90 1.01", "H88": "N87 1.01"}, "hirshfeld_charges_e": {"N87": -0.3, "H88": 0.1}, "homo_lumo_gap_eV": {"r²SCAN+rVV10": 6.21, "HSE06-D3(BJ)": 6.75}}, {"state": "the path's start", "is": "a minimum", "energy_eV": -1.02, "lengths_Å": {"Ge49–F85": 3.16, "N87–H86": 1.55, "Ge57–H88": 3.57, "F85–H86": 0.99, "N87–H88": 1.01, "Ge49–Ge57": 2.44}, "bonded_neighbours_Å": {"Ge49": "F84 1.79, Ge55 2.43, Ge57 2.44, Ge45 2.45", "Ge57": "H80 1.54, Ge51 2.43, Ge49 2.44, Ge40 2.45", "F85": "H86 0.99", "H86": "F85 0.99", "N87": "H89 1.01, H88 1.01, H90 1.02", "H88": "N87 1.01"}, "hirshfeld_charges_e": {"Ge49": 0.19, "Ge57": 0.06, "F85": -0.26, "H86": 0.09, "N87": -0.19, "H88": 0.12}, "gap_eV": {"r²SCAN+rVV10": 2.13, "HSE06-D3(BJ)": 2.47}, "dipole_e_Å": 0.09}, {"state": "the saddle", "is": "a saddle", "energy_eV": 1.11, "lengths_Å": {"Ge49–F85": 1.83, "N87–H86": 1.01, "Ge57–H88": 1.7, "F85–H86": 2.19, "N87–H88": 1.76, "Ge49–Ge57": 2.83}, "angles_deg": {"H86–F85–Ge49": 105, "Ge57–Ge49–F85": 83, "F85–H86–N87": 106, "H88–N87–H86": 97, "N87–H88–Ge57": 143, "Ge49–Ge57–H88": 42}, "imaginary_wavenumber_per_cm": 582, "stiff_vibrations_per_cm": [1595, 1637, 2052, 2069, 2071, 3441, 3567, 3601], "bonded_neighbours_Å": {"Ge49": "F84 1.80, F85 1.83, H88 1.95, Ge55 2.41, Ge45 2.62, Ge57 2.83", "Ge57": "H80 1.54, H88 1.70, Ge51 2.42, Ge40 2.48, Ge49 2.83", "F85": "Ge49 1.83", "H86": "N87 1.01", "N87": "H89 1.01, H86 1.01, H90 1.01", "H88": "Ge57 1.70, Ge49 1.95"}, "hirshfeld_charges_e": {"Ge49": 0.29, "Ge57": 0.1, "F85": -0.27, "H86": 0.12, "N87": -0.19, "H88": -0.01}, "gap_eV": {"r²SCAN+rVV10": 1.85, "HSE06-D3(BJ)": 2.21}, "dipole_e_Å": 0.0}, {"state": "the path's end", "is": "a minimum", "energy_eV": 0.14, "lengths_Å": {"Ge49–F85": 1.77, "N87–H86": 1.02, "Ge57–H88": 1.55, "F85–H86": 2.27, "N87–H88": 5.48, "Ge49–Ge57": 3.31}, "bonded_neighbours_Å": {"Ge49": "F85 1.77, F84 1.78, H88 1.96, Ge55 2.44, Ge45 2.46", "Ge57": "H80 1.53, H88 1.55, Ge40 2.40, Ge51 2.41", "F85": "Ge49 1.77", "H86": "N87 1.02", "N87": "H90 1.02, H89 1.02, H86 1.02", "H88": "Ge57 1.55, Ge49 1.96"}, "hirshfeld_charges_e": {"Ge49": 0.32, "Ge57": 0.12, "F85": -0.22, "H86": 0.08, "N87": -0.29, "H88": -0.09}, "gap_eV": {"r²SCAN+rVV10": 2.04, "HSE06-D3(BJ)": 2.4}, "dipole_e_Å": -0.12, "other_bonds_since_the_reactants": "Ge49–H88 formed"}, {"state": "the surface after the step", "is": "a minimum", "lengths_Å": {"Ge49–F85": 1.76, "Ge57–H88": 1.55, "Ge49–Ge57": 3.31}, "stiff_vibrations_per_cm": [2026, 2062, 2096, 2104], "bonded_neighbours_Å": {"Ge49": "F85 1.76, F84 1.78, Ge55 2.44, Ge45 2.46", "Ge57": "H80 1.53, H88 1.55, Ge40 2.40, Ge51 2.41", "F85": "Ge49 1.76", "H88": "Ge57 1.55"}, "hirshfeld_charges_e": {"Ge49": 0.32, "Ge57": 0.12, "F85": -0.23, "H88": -0.09}, "gap_eV": {"r²SCAN+rVV10": 2.05, "HSE06-D3(BJ)": 2.41}, "band_edges_from_the_vacuum_eV": {"r²SCAN+rVV10": {"highest_filled": -5.27, "lowest_empty": -3.22}, "HSE06-D3(BJ)": {"highest_filled": -5.45, "lowest_empty": -3.04}}, "dipole_e_Å": -0.25}, {"state": "the leaving gas", "is": "a molecule of NH₃", "lengths_Å": {"N87–H86": 1.01}, "stiff_vibrations_per_cm": [1664, 1666, 3452, 3573, 3576], "bonded_neighbours_Å": {"H86": "N87 1.01", "N87": "H90 1.01, H86 1.01, H89 1.01"}, "hirshfeld_charges_e": {"H86": 0.1, "N87": -0.3}, "homo_lumo_gap_eV": {"r²SCAN+rVV10": 6.21, "HSE06-D3(BJ)": 6.75}}]}, "structures": {"about": "Positions in Å of the reacting groups and the atoms that hold them, with the vacuum along +z. The minima and saddles are r²SCAN+rVV10's. The slab is periodic in its plane, so two bonded atoms may be printed a cell apart.", "the path's start": "Ge40 8.00 4.24 13.23; Ge45 6.00 0.01 13.21; Ge49 5.99 1.49 15.15; Ge51 10.01 1.42 15.20; Ge55 3.97 2.83 15.26; Ge57 8.03 2.83 15.23; H80 8.07 3.75 16.47; F84 6.01 0.26 16.46; F85 6.01 2.92 17.97; H86 6.67 2.25 18.30; N87 7.65 1.11 18.66; H88 8.62 1.27 18.39; H89 7.64 0.81 19.62; H90 7.29 0.36 18.08", "the saddle": "Ge40 7.96 4.19 13.25; Ge45 6.03 0.12 13.40; Ge49 5.71 1.53 15.59; Ge51 10.18 1.41 15.14; Ge55 3.84 3.01 15.18; Ge57 8.22 2.82 15.31; H80 8.35 3.77 16.52; F84 5.25 -0.04 16.32; F85 5.80 2.24 17.28; H86 7.47 1.19 18.23; N87 7.76 0.48 17.56; H88 7.59 1.46 16.10; H89 8.65 0.07 17.81; H90 7.04 -0.23 17.52", "the path's end": "Ge40 8.09 4.39 13.12; Ge45 5.96 -0.12 13.25; Ge49 5.52 1.04 15.38; Ge51 9.97 1.44 15.19; Ge55 3.91 2.87 15.28; Ge57 8.15 3.02 15.08; H80 7.86 3.75 16.40; F84 4.46 -0.11 16.23; F85 6.76 0.92 16.64; H86 6.50 -0.84 18.06; N87 6.00 -1.68 18.35; H88 6.84 2.30 14.67; H89 6.13 -1.76 19.36; H90 5.02 -1.45 18.20"}, "run_times": ["search for the step's paths with the learned potential PET-MAD and D3(BJ) (90 atoms): 3,467 s on 16 vCPUs (AMD EPYC).", "starts for a second search with the learned potential PET-MAD and D3(BJ) (90 atoms): 283 s on 8 vCPUs (AMD EPYC).", "searches for saddles and their ends with a learned potential, and not DFT (90 atoms): 203 s on one shared H100.", "search for the lowest product with the learned potential PET-MAD and D3(BJ), 2 runs (86 to 90 atoms): 179 to 338 s each on 16 vCPUs (AMD EPYC, Intel Xeon).", "first guesses at the step's saddles with the learned potential PET-MAD and D3(BJ) (86 atoms): 375 s on 16 vCPUs (AMD EPYC).", "relaxations with a learned potential, and not DFT (86 atoms): 48 s on one shared H100.", "checks of the proposed structures with the learned potential PET-MAD and D3(BJ) (86 atoms): 34 s on 8 vCPUs (Intel Xeon).", "single points of a molecule or a capped cluster in HSE06-D3(BJ), ωB97M-V, r²SCAN+rVV10, in a triple-zeta basis, in PySCF, 5 runs (20 to 26 atoms): 183 to 280 s each on 16 vCPUs (Intel Xeon).", "single points of a molecule or a capped cluster in HSE06-D3(BJ), ωB97M-V, r²SCAN+rVV10, in a triple-zeta basis, in PySCF, 3 runs (2 to 4 atoms): 10 to 16 s each on 8 vCPUs (AMD EPYC, Intel Xeon)."]}